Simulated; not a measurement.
{"formula": "AuSn4As2", "space_group": "P-1", "property": "orbital make-up of the electronic states", "method": {"name": "r²SCAN+rVV10, with Löwdin's projections of the states", "program": "our DFT code", "known_error": "In our tests on 61 crystals, our DFT code and VASP agreed within 0.05 eV on a centre and 1 point on a share nine times in ten, but another choice of orbitals often changes a share by 10 to 60% of itself, and typically moves a centre by 0.1 eV, or by 0.3 for an early metal's d and 0.7 for a metal's p."}, "notes": ["Our DFT code projects the states on free atoms' orbitals, made orthogonal by Löwdin's method, and our own script averages over energy, so counts and shares are approximate.", "A shell's centre is the mean energy of the middle 80% of its filled states, over all its element's atoms, and its marks are the means around their 10% and 90% points. Its count includes its share of the bonds, so a formally empty shell has one too.", "Energies are from the Fermi level, and states are counted down to −12 eV, or −17 for Sn 5s, Sn 5p, As 4s and As 4p. A shell may have gaps between its marks, so its centre is a mean and needn't be a level. Weight in a distant band can pull a mark far out, and the centre too.", "Densities of states are of both spins, and are converged to about 5%, except beside narrow peaks and in dips. Those at the Fermi level are averaged over about 0.1 eV, so beside a steep edge they take in its tail.", "The rest of the states lies in shells that aren't named, such as most elements' outer s, or in no orbital, as between the atoms. Most metals' empty p shells aren't projected on, so their neighbours' counts and shares take in part of that weight.", "These states are calculated without spin–orbit coupling, which would split Au 5d and Sn 5p."], "structure": {"cell": {"a": 4.255, "b": 6.599, "c": 6.951, "alpha": 102.98, "beta": 99.07, "gamma": 106.59}, "sites": [["Au", "1a", 0, 0, 0], ["Sn", "2i", 0.1568, 0.2034, 0.4165], ["Sn", "2i", 0.3805, 0.7058, 0.9971], ["As", "2i", 0.1916, 0.6072, 0.3331]], "relaxed_in": "r²SCAN+rVV10", "starting_structure": "a calculated one from the Alexandria database"}, "values": {"filled_shells": {"Au 5d": {"electrons_per_atom": 9.6, "centre_eV": -5.13, "lower_mark_eV": -6.3, "upper_mark_eV": -4.0}, "Sn 5s": {"electrons_per_atom": 1.6, "centre_eV": -6.85, "lower_mark_eV": -10.2, "upper_mark_eV": -1.8}, "Sn 5p": {"electrons_per_atom": 2.3, "centre_eV": -3.56, "lower_mark_eV": null, "upper_mark_eV": -0.6}, "As 4s": {"electrons_per_atom": 1.7, "centre_eV": -10.98, "lower_mark_eV": -12.8, "upper_mark_eV": -5.0}, "As 4p": {"electrons_per_atom": 3.5, "centre_eV": -3.46, "lower_mark_eV": -7.8, "upper_mark_eV": -1.0}}, "states_at_the_fermi_level_per_eV_per_atom": 0.39, "mean_states_per_eV_per_atom_in_ranges_from_the_fermi_level": {"−1.5 to 0 eV": 0.42, "−0.3 to 0 eV": 0.4, "0 to 0.3 eV": 0.4, "0 to 1.5 eV": 0.4}, "shares_at_the_fermi_level_percent": {"Sn 5p": 54, "As 4p": 20, "Sn 5s": 14, "Au 5d": 3, "As 4s": 3, "the rest": 7}, "states_at_the_fermi_level_per_eV_per_atom_of_its_element": {"Au 5d": 0.088, "Sn 5s": 0.094, "Sn 5p": 0.37, "As 4s": 0.043, "As 4p": 0.27}}, "ground_state": {"method": "r²SCAN+rVV10", "program": "our DFT code", "energy_above_hull_meV_per_atom": 102, "magnetic_order": "none"}, "notes_on_the_results": {"notes": ["Part of Sn 5p lies far down, among the s bands, which pull its lower mark down to −9.5 eV, so that isn't given as a value.", "Within 1.5 eV of the Fermi level the density of states, per eV and atom and averaged over about 0.1 eV, is highest (0.52) at −1.10 eV. Within 1.5 eV of the Fermi level it is lowest (0.35) at −0.70 eV."]}, "run_times": {"this_property": ["Our DFT code, r²SCAN+rVV10 single point with density of states (7 atoms, 324 k-points, 1,870-point k-mesh for the density of states): 37 s on 16 vCPUs (AMD EPYC)."]}}